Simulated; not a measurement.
{"formula": "HgCl2", "space_group": "Pnma", "property": "relaxed structure and ground state", "method": {"name": "vdW-DF2", "program": "VASP 6.6.1", "in_general": "The crystal is relaxed with density functional theory in VASP, a plane-wave PAW code, using vdW-DF2, a nonlocal van der Waals functional, with spin. DFT starts from a learned potential's guess (PET-MAD or PET-OMat) where that lies near the starting structure, and from the starting structure too where the guess goes far. A few collinear magnetic orders are tried wherever a moment survives, and the relaxation keeps the starting symmetry unless such an order lowers it. All this is at 0 K, for perfectly ordered crystals, without zero-point energy, spin–orbit coupling or a Hubbard U. VASP gives the energies, forces and stresses, and our own optimiser moves the atoms and the cell, with the stress corrected for the finite cutoff."}, "values": {"volume_Å3_per_atom": 30.36, "density_g_per_cm3": 4.95, "formation_energy_eV_per_atom": -0.685, "band_gap_eV": 2.3, "least_direct_gap_eV": 2.3, "magnetic_order": "none"}, "structure": {"cell": {"a": 13.029, "b": 6.251, "c": 4.473}, "sites": [["Hg", "4c", 0.1288, 0.25, 0.0341], ["Cl", "4c", 0.2735, 0.25, 0.3596], ["Cl", "4c", 0.4859, 0.25, 0.7965]], "relaxed_in": "vdW-DF2", "starting_structure": "a measured one from the Crystallography Open Database", "before_relaxation": {"space_group": "Pnma", "cell": {"a": 12.735, "b": 5.963, "c": 4.325}, "sites": [["Hg", "4c", 0.126, 0.25, 0.05], ["Cl", "4c", 0.255, 0.25, 0.406], ["Cl", "4c", 0.496, 0.25, 0.806]]}}, "measured": ["Measured at an unlisted temperature: a = 12.735 Å, b = 5.963 Å and c = 4.325 Å (Wyckoff, Crystal Structures, volume 1, 1963; COD 9009212). The relaxed volume is 10.9% larger. In the measured cell, the relaxed fractional coordinates put the farthest atom 0.31 Å from its measured place."], "notes_on_the_results": {"notes": ["Relaxed HgCl₂: space group Pnma, 12 atoms in the primitive cell, 30.36 Å³ per atom, 4.95 g/cm³", "Neighbours: Hg has 2 Cl at 2.38 Å (179° apart) [4 more Cl at 3.46 to 3.56 Å]. Cl1 has 1 Hg at 2.38 Å. Cl2 has 1 Hg at 2.38 Å.", "The strongest bonds, judged by their lengths, form separate HgCl₂ groups, and the shortest contact between those is Cl–Cl at 3.39 Å.", "DFT ends in this structure both from the starting structure and from a learned potential's guess.", "Formation energy: −0.685 eV per atom, from fcc Hg (space group Fm-3m, not its usual form) and Cl₂ molecules.", "Magnetism: no moments survive from a start with parallel spins.", "Band gap (vdW-DF2): 2.30 eV, direct, at Γ."]}, "run_times": {"this_calculation": ["VASP, vdW-DF2 single point, 2 runs (12 atoms, spin-polarised, light settings): 55 s (18 k-points) and 3.6 min (12 k-points) on 16 vCPUs (AMD EPYC).", "The learned potential PET-OMat, finite-difference Hessian to precondition DFT's relaxation, 3 runs (12 atoms): 10 to 13 s each on 4 vCPUs (Intel Xeon), summing to 34 s.", "VASP, vdW-DF2 relaxation, 3 runs (12 atoms): from 3.7 min (60 k-points, 3 steps) to 5.7 min (12 k-points, 10 steps) on 16 vCPUs (Intel Xeon), summing to 13 min.", "VASP, vdW-DF2 single point with band energies (12 atoms, 24 k-points, bands at 61 k-points): 2.4 min on 16 vCPUs (Intel Xeon).", "Together these used 5.4 vCPU-hours."]}}